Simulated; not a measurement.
{"formula": "Cs3BP2", "space_group": "C2/c", "property": "electric field gradients and quadrupole couplings", "method": {"name": "r²SCAN+rVV10", "program": "dft", "known_error": "In our tests on 74 crystals, 83 quadrupole couplings of various elements lay typically 10% from the measured ones, and within 25% four times in five, though small ones can be far off."}, "notes": ["The gradients are for atoms at rest. Vzz is the tensor's principal value of largest size. A coupling is the size of eQVzz/h, for the isotope's tabulated quadrupole moment Q (Stone, IAEA, INDC(NDS)-0833, 2021). A site's number counts its element's sites in the structure's order.", "The remaining notes are on the crystal's structure and ground state.", "The gap in r²SCAN+rVV10 is typically 20 to 30% too narrow, by our tests."], "structure": {"cell": {"a": 9.76, "b": 9.581, "c": 9.824, "beta": 109.77}, "sites": [["Cs", "4e", 0, 0.1593, 0.25], ["Cs", "8f", 0.2032, 0.4495, 0.9823], ["B", "4e", 0, 0.788, 0.25], ["P", "8f", 0.1188, 0.2142, 0.6481]], "relaxed_in": "r²SCAN+rVV10", "starting_structure": "a measured one from the Crystallography Open Database"}, "values": {"sites": {"Cs1": {"Vzz_1e21_V_per_m2": 5.07, "asymmetry": 0.54, "isotope": "133Cs", "quadrupole_coupling_size_MHz": 0.421, "highest_NQR_line_MHz": 0.087}, "Cs2": {"Vzz_1e21_V_per_m2": 6.63, "asymmetry": 0.42, "isotope": "133Cs", "quadrupole_coupling_size_MHz": 0.55, "highest_NQR_line_MHz": 0.116}, "B": {"Vzz_1e21_V_per_m2": -2.9, "asymmetry": 0.01, "Vzz_axis": "towards a neighbouring P", "isotope": "11B", "quadrupole_coupling_size_MHz": 2.84, "highest_NQR_line_MHz": 1.42}, "P": {"Vzz_1e21_V_per_m2": -2.32, "asymmetry": 0.32}}}, "ground_state": {"method": "r²SCAN+rVV10", "program": "dft", "energy_above_hull_meV_per_atom": 0, "magnetic_order": "none"}, "notes_on_the_results": {"notes": ["By Löwdin's projections, B's p orbital along the axis of Vzz holds 1.00 electrons, and the two across it 0.73 each on average. These counts move charge from anions to cations, so they compare only between sites with like neighbours, and to about 0.03 electron. In our tests such counts followed large changes of a gradient, but not always those of about 10%."]}, "run_times": {"this_property": ["r²SCAN+rVV10 single point with electric field gradients (12 atoms, 96 k-points): 8 s on 16 vCPUs (AMD EPYC).", "r²SCAN+rVV10 single point (12 atoms, 96 k-points): 10 s on 16 vCPUs (AMD EPYC).", "Together these used 4.8 vCPU-minutes."]}}